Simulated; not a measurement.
{"subject": "Diffusion of P along the coincidence interface of Rh(111) with N-terminated wurtzite AlN(000-1)", "series": ["Solutes and the host's own atoms diffusing along the coincidence interface of Rh(111) with N-terminated wurtzite AlN(000-1), in which the moving element changes", "Diffusion of P along interfaces of Rh (fcc), in which the liner or cap changes"], "method": "Plane-wave PAW r²SCAN, at a cutoff of 510 eV, with no spin–orbit coupling, zero-point energy, tunnelling or entropy. The periodic cell has 156 sites and one defect, 9.3 Å from its images. Its size is fixed, as are the atoms at its second interface, 15.3 Å away through the Rh and 10.3 Å on the other side. The perfect crystal's cell has 108 sites, and meshes that are about as dense. A learned potential proposed the defect's forms and the hops between them, some of several atoms at once, from 4.5 Å into the Rh, where heights are negative, to 1.0 Å beyond the interface. The guest wasn't tried on the sites of the AlN or inside that, where it may lie lower. An optimiser of ours then relaxed on r²SCAN's forces the forms that might be lowest, and the forms and saddles of the lowest routes, aiming at 0.03 eV/Å, on 6 k-points and with a Gaussian smearing of 0.25 eV. Those runs had no spin. It passed by those of the host's hops that the potential, corrected by the case's DFT results, put about 0.3 eV or more under their route's top. For some lesser hop it found only a path that stays under the route's top, and no saddle. Hops in which atoms pass from site to site in a ring round the cell were left out. Each relaxed hop was traced from end to end, in steps that move no atom by more than about 1 Å, so a short one may have no points but its ends and its top. No frequencies were calculated. Each energy is a single point on 30 k-points, with a search for lower electronic states, extrapolated from a smearing of 0.15 eV. There the program solves a few k-points and interpolates to the rest, and the search's trials take a coarser mesh. The other methods are such single points on r²SCAN's deciding structures, on 30 k-points, scaled to their own volume of Rh: PBEsol (480 eV, lengths × 0.9943) and RPBE (480 eV, lengths × 1.0142). Lengths, charges and moments are r²SCAN's. A route is a chain of hops that carries P on without end, at least partly along the named direction, and its migration barrier is its highest point over that defect's lowest form. A guest and its vacancy or extra atom travel together, within about half the cell's width, so routes on which they part are left out. Each activation energy counts from the lowest state in its own cell, so where the interface binds the mover it can have a higher one than the crystal and still carry more. An activation energy adds the cost of forming that defect from the lowest state of P in the same cell, with the host's atoms taken from or given to the perfect crystal.", "known_errors": "In random cases without a gap, a second search, twice as hard and on another potential, changed the easiest direction's value by 0.03 eV on average (2% of the mean value), and by over 0.1 eV in 4 of 32, and the other direction's by 0.02 eV on average (1% of the mean value), and by over 0.1 eV in 3 of 32. In tests, mostly of metals' grain boundaries, a new search in a cell of about twice the area changed the easiest direction's value by 0.15 eV on average (8% of the mean value), and by over 0.1 eV in 7 of 12, and the other direction's by 0.13 eV on average (6% of the mean value), and by over 0.1 eV in 3 of 11. One ordered boundary or interface at 0 K isn't a real one, which is more disordered and has many routes.", "lab_check": "This sort missed its lab check, of activation energies along wires' interfaces. Differences between liners or caps were off by 0.39 eV, or 128% of their measured size. Real liners and caps are often amorphous, and ours are crystals.", "clean_interface": {"method": "r²SCAN", "surface_cells_of_wire_and_partner": [4, 3], "angle_between_their_shortest_lattice_vectors_deg": 30.0, "wire_strain_percent": 0, "partner_principal_strains_percent": [-0.1, -0.1], "wire_thickness_A": 15.3, "partner_thickness_A": 10.3, "wire_atoms_in_a_full_layer": 12, "wire_atoms_added_at_the_interface": 0, "wires_outer_layers": [{"atoms": 12, "spacing_from_the_partners_first_layer_A": 2.05}], "pairs_across_the_interface": {"Rh-Al": {"shortest_A": 2.76, "within_3.16_A": {"pairs_per_nm2": 12.0, "mean_A": 2.76}}, "Rh-N": {"shortest_A": 2.16, "within_2.56_A": {"pairs_per_nm2": 12.0, "mean_A": 2.16}}}, "work_of_separation_J_m2": 3.17, "work_of_parting_one_layer_within_the_wire_J_m2": 4.23, "found_by": "learned potentials' searches over translations and the number of the wire's atoms, with the lowest forms relaxed in r²SCAN. The orientation and termination were chosen, and the interface was kept sharp."}, "in_the_perfect_crystal": [{"defect": "P on a site", "searched": {"PET-MAD": {"starts": 5, "forms": 1}, "r²SCAN": {"forms": 1}}, "forms": [{"form": "A", "P": {"neighbours_A": {"Rh": [2.61, 2.62, 2.63, 2.64, 2.65, 2.67, 2.67, 2.68, 2.68, 2.7, 2.71, 2.71]}, "next_atom_beyond_those_A": 3.76, "Voronoi_volume_A3": 13.4, "from_the_nearest_Rh_site_A": 0.06, "Bader_charge_e": -0.1}, "over_the_lowest_form_eV": {"r²SCAN": 0.0}}], "lowest_form_over_the_lowest_state_of_P_here_eV": {"r²SCAN": 0.0, "PBEsol": 0.0, "RPBE": 0.0}}, {"defect": "P in place of Rh, with one Rh vacancy", "searched": {"PET-MAD": {"starts": 20, "forms": 6, "paths": 21}, "r²SCAN": {"forms": 1, "paths": 2, "further_tops_looked_at": 1}}, "forms": [{"form": "A", "P": {"neighbours_A": {"Rh": [2.26, 2.26, 2.27, 2.27]}, "next_atom_beyond_those_A": 3.0, "Voronoi_volume_A3": 16.0, "from_the_nearest_Rh_site_A": 1.33, "Bader_charge_e": 0.22}, "emptiest_Rh_site_before_it_was_emptied": {"neighbours_A": {"Rh": [2.69, 2.69, 2.69, 2.69, 2.69, 2.69, 2.69, 2.69, 2.69, 2.69, 2.69, 2.69]}, "next_atom_beyond_those_A": 3.8, "Voronoi_volume_A3": 13.7}, "nearest_atom_to_that_site_now_A": 1.35, "P_to_that_A": 1.35, "over_the_lowest_form_eV": {"r²SCAN": 0.0}}], "lowest_form_over_the_lowest_state_of_P_here_eV": {"r²SCAN": 1.33, "PBEsol": 1.72, "RPBE": 1.25}, "main_hops": [{"hop": 1, "between_forms": ["A", "A"], "atoms_that_move_A": [["Rh", 2.58], ["Rh", 2.58], ["P", 1.9]], "P_at_the_top": {"neighbours_A": {"Rh": [2.22, 2.33, 2.33, 2.41, 2.41, 2.62, 2.67, 2.68]}, "next_atom_beyond_those_A": 2.91, "Voronoi_volume_A3": 12.1, "Bader_charge_e": 0.1}, "top_over_its_two_ends_eV": {"r²SCAN": [0.75, 0.75]}, "top_over_the_lowest_form_eV": {"r²SCAN": 0.75}}], "lowest_route_in_any_direction": {"hops_in_a_repeat": 2, "repeat_A": 3.8, "highest_hop": 1, "migration_barrier_eV": {"r²SCAN": 0.75, "PBEsol": 0.79, "RPBE": 0.65}}}, {"defect": "P as an interstitial, or on a site beside an interstitial Rh atom", "searched": {"PET-MAD": {"starts": 41, "forms": 2, "paths": 21}, "r²SCAN": {"forms": 2, "paths": 3}}, "forms": [{"form": "A", "P": {"neighbours_A": {"Rh": [2.15, 2.15, 2.15, 2.15, 2.15, 2.15]}, "next_atom_beyond_those_A": 3.33, "Voronoi_volume_A3": 9.9, "from_the_nearest_Rh_site_A": 1.9, "Bader_charge_e": 0.57}, "over_the_lowest_form_eV": {"r²SCAN": 0.0}}, {"form": "B", "P": {"neighbours_A": {"Rh": [2.06, 2.06, 2.06, 2.06]}, "next_atom_beyond_those_A": 3.16, "Voronoi_volume_A3": 11.9, "from_the_nearest_Rh_site_A": 1.64, "Bader_charge_e": 0.93}, "over_the_lowest_form_eV": {"r²SCAN": 2.03}}], "lowest_form_over_the_lowest_state_of_P_here_eV": {"r²SCAN": 1.03, "PBEsol": 1.43, "RPBE": 0.8}, "main_hops": [{"hop": 1, "between_forms": ["A", "B"], "atoms_that_move_A": [["P", 1.64]], "P_at_the_top": {"neighbours_A": {"Rh": [2.03, 2.03, 2.03, 2.19]}, "next_atom_beyond_those_A": 2.81, "Voronoi_volume_A3": 11.4, "Bader_charge_e": 0.9}, "top_over_its_two_ends_eV": {"r²SCAN": [2.13, 0.11]}, "top_over_the_lowest_form_eV": {"r²SCAN": 2.13}}], "lowest_route_in_any_direction": {"hops_in_a_repeat": 2, "repeat_A": 2.69, "highest_hop": 1, "migration_barrier_eV": {"r²SCAN": 2.13, "PBEsol": 2.21, "RPBE": 1.97}}}], "at_the_interface": [{"defect": "P on a site", "searched": {"PET-MAD": {"starts": 20, "forms": 4}, "r²SCAN": {"forms": 1}}, "forms": [{"form": "A", "P": {"height_A": -1.48, "neighbours_A": {"Rh": [2.31, 2.31, 2.31, 2.37, 2.38, 2.38]}, "next_atom_beyond_those_A": 2.92, "Voronoi_volume_A3": 12.7, "from_the_nearest_Rh_site_A": 0.38, "Bader_charge_e": 0.19}, "over_the_lowest_form_eV": {"r²SCAN": 0.0}}], "lowest_form_over_the_lowest_state_of_P_here_eV": {"r²SCAN": 0.0, "PBEsol": 0.0, "RPBE": 0.0}}, {"defect": "P in place of Rh, with one Rh vacancy", "searched": {"PET-MAD": {"starts": 96, "forms": 82, "paths": 480}, "r²SCAN": {"forms": 12, "paths": 8, "further_tops_looked_at": 19}}, "forms": [{"form": "A", "P": {"height_A": -1.49, "neighbours_A": {"Rh": [2.3, 2.3, 2.3, 2.36, 2.36, 2.36]}, "next_atom_beyond_those_A": 2.93, "Voronoi_volume_A3": 12.6, "from_the_nearest_Rh_site_A": 0.4, "Bader_charge_e": 0.21}, "emptiest_Rh_site_before_it_was_emptied": {"height_A": -1.1, "neighbours_A": {"Rh": [2.57, 2.57, 2.57, 2.61, 2.61, 2.61, 2.81, 2.81, 2.81], "N": [2.79, 2.79, 2.79], "Al": [3.21, 3.21, 3.21]}, "next_atom_beyond_those_A": 3.74, "Voronoi_volume_A3": 13.8}, "nearest_atom_to_that_site_now_A": 2.4, "P_to_that_A": 5.39, "over_the_lowest_form_eV": {"r²SCAN": 0.0}}, {"form": "B", "P": {"height_A": -1.47, "neighbours_A": {"Rh": [2.29, 2.29, 2.29, 2.38, 2.38, 2.38]}, "next_atom_beyond_those_A": 3.09, "Voronoi_volume_A3": 12.9, "from_the_nearest_Rh_site_A": 0.37, "Bader_charge_e": 0.23}, "emptiest_Rh_site_before_it_was_emptied": {"height_A": -1.1, "neighbours_A": {"Rh": [2.57, 2.57, 2.57, 2.61, 2.61, 2.61, 2.81, 2.81, 2.81], "N": [2.79, 2.79, 2.79], "Al": [3.21, 3.21, 3.21]}, "next_atom_beyond_those_A": 3.74, "Voronoi_volume_A3": 13.8}, "nearest_atom_to_that_site_now_A": 2.32, "P_to_that_A": 5.38, "over_the_lowest_form_eV": {"r²SCAN": 0.04}}, {"form": "C", "P": {"height_A": -1.5, "neighbours_A": {"Rh": [2.22, 2.29, 2.34, 2.45, 2.47, 2.5, 2.58]}, "next_atom_beyond_those_A": 2.86, "Voronoi_volume_A3": 12.9, "from_the_nearest_Rh_site_A": 0.61, "Bader_charge_e": 0.1}, "emptiest_Rh_site_before_it_was_emptied": {"height_A": -1.0, "neighbours_A": {"N": [2.16], "Rh": [2.57, 2.65, 2.68, 2.69, 2.69, 2.7, 2.7, 2.74, 2.81], "Al": [2.76]}, "next_atom_beyond_those_A": 3.19, "Voronoi_volume_A3": 13.4}, "nearest_atom_to_that_site_now_A": 1.85, "P_to_that_A": 2.98, "host_atoms_well_off_their_sites": 1, "over_the_lowest_form_eV": {"r²SCAN": 1.21}}, {"form": "D", "P": {"height_A": -0.74, "neighbours_A": {"N": [1.77]}, "next_atom_beyond_those_A": 2.27, "Voronoi_volume_A3": 13.0, "from_the_nearest_Rh_site_A": 0.52, "Bader_charge_e": 0.69}, "emptiest_Rh_site_before_it_was_emptied": {"height_A": -1.0, "neighbours_A": {"N": [2.16], "Rh": [2.57, 2.65, 2.68, 2.69, 2.69, 2.7, 2.7, 2.74, 2.81], "Al": [2.76]}, "next_atom_beyond_those_A": 3.19, "Voronoi_volume_A3": 13.4}, "nearest_atom_to_that_site_now_A": 1.98, "P_to_that_A": 2.61, "over_the_lowest_form_eV": {"r²SCAN": 1.37}}], "lowest_form_over_the_lowest_state_of_P_here_eV": {"r²SCAN": 0.3, "PBEsol": 0.43, "RPBE": 0.18}, "main_hops": [{"hop": 1, "between_forms": ["D", "C"], "atoms_that_move_A": [["P", 1.09], ["Rh", 0.93]], "P_at_the_top": {"height_A": -1.13, "neighbours_A": {"N": [2.2], "Rh": [2.28, 2.43, 2.47, 2.55, 2.61, 2.72, 2.73]}, "next_atom_beyond_those_A": 2.91, "Voronoi_volume_A3": 13.3, "Bader_charge_e": 0.19}, "top_over_its_two_ends_eV": {"r²SCAN": [0.28, 0.44]}, "top_over_the_lowest_form_eV": {"r²SCAN": 1.65}}], "lowest_route_along_[-101]": {"hops_in_a_repeat": 10, "repeat_A": {"[-101]": 2.69, "[1-21]": 4.66}, "highest_hop": 1, "migration_barrier_eV": {"r²SCAN": 1.65, "PBEsol": 1.4, "RPBE": 1.61}}, "lowest_route_along_[1-21]": {"hops_in_a_repeat": 10, "repeat_A": {"[-101]": 2.69, "[1-21]": 4.66}, "highest_hop": 1, "migration_barrier_eV": {"r²SCAN": 1.65, "PBEsol": 1.4, "RPBE": 1.61}}}, {"defect": "P as an interstitial, or on a site beside an interstitial Rh atom", "not_calculated": "The learned potential put this defect's forms, and any routes that it found, over 1 eV above another's."}], "result": {"in the perfect crystal": {"carried_in_r²SCAN_by": "P in place of Rh, with one Rh vacancy", "activation_energy_eV": {"r²SCAN": 2.07, "PBEsol": 2.51, "RPBE": 1.9}}, "along [-101]": {"carried_in_r²SCAN_by": "P in place of Rh, with one Rh vacancy", "activation_energy_eV": {"r²SCAN": 1.95, "PBEsol": 1.83, "RPBE": 1.79}}, "along [1-21]": {"carried_in_r²SCAN_by": "P in place of Rh, with one Rh vacancy", "activation_energy_eV": {"r²SCAN": 1.95, "PBEsol": 1.83, "RPBE": 1.79}}, "segregation_energy_eV_negative_if_bound": {"r²SCAN": -1.67, "PBEsol": -1.37, "RPBE": -1.64}, "easiest_top_over_the_lowest_state_in_the_perfect_crystal_eV": {"r²SCAN": 0.28, "PBEsol": 0.46, "RPBE": 0.14}, "easiest_direction_less_the_perfect_crystal_eV": {"r²SCAN": -0.12, "PBEsol": -0.68, "RPBE": -0.11}, "agreement": "The methods agree on the sign. In r²SCAN, PBEsol and RPBE the activation energy is lower along the interface. They span 0.57 eV, or 84% of the largest.", "with_the_segregation_energy_counted": {"about": "That difference plus the segregation energy is the change in the activation energy of the flux of P, while it's dilute and in equilibrium with the perfect crystal. A strongly bound one soon fills its sites, and then gains less.", "easiest_direction_less_the_perfect_crystal_eV": {"r²SCAN": -1.79, "PBEsol": -2.05, "RPBE": -1.76}, "agreement": "The methods agree on the sign. In r²SCAN, PBEsol and RPBE that flux has a lower activation energy along the interface. They span 0.29 eV, or 14% of the largest."}, "log10_rates": {"about": "The common logarithm of (kT/h) exp(−E/kT), per second, with that activation energy as E. The prefactor is assumed, and entropies and correlation are left out, so it may be off by a few powers of ten.", "at_100_C": {"easiest direction": {"r²SCAN": -13.4, "PBEsol": -11.8, "RPBE": -11.3, "spread": 2.1}, "perfect crystal": {"r²SCAN": -15.1, "PBEsol": -21.0, "RPBE": -12.8, "spread": 8.2}}, "at_400_C": {"easiest direction": {"r²SCAN": -1.5, "PBEsol": -0.6, "RPBE": -0.3, "spread": 1.2}, "perfect crystal": {"r²SCAN": -2.4, "PBEsol": -5.6, "RPBE": -1.1, "spread": 4.5}}}}, "structures": {"of": "P in place of Rh, with one Rh vacancy, at the interface, relaxed in r²SCAN", "cell_A": [[8.0621, 4.6546, 0.0], [-8.0621, 4.6546, 0.0], [0.0, 0.0, 25.6194]], "interface_at_z_A": 12.81, "symbols": "N N N Al Al Al N N N Al Al Al N N N Al Al Al Rh Rh Rh Rh Rh Rh Rh Rh Rh Rh Rh Rh N N N Al Al Al N N N Al Al Al N N N Al Al Al N N N Al Al Al N N N Al Al Al N N N Al Al Al N N N Al Al Al N N N Al Al Al N N N Al Al Al Rh Rh Rh Rh Rh Rh Rh Rh Rh Rh Rh Rh Rh Rh Rh Rh Rh Rh Rh Rh Rh Rh Rh Rh Rh Rh Rh Rh Rh Rh Rh Rh Rh Rh Rh Rh Rh Rh Rh Rh Rh Rh Rh Rh Rh Rh Rh Rh Rh Rh Rh Rh Rh Rh Rh Rh Rh Rh Rh Rh Rh Rh Rh Rh Rh Rh Rh Rh Rh Rh P", "lowest_form_A": [[1.8, 0.0, 21.26], [4.48, 1.54, 21.26], [1.78, 3.1, 21.26], [-0.02, 3.1, 21.89], [2.7, 4.63, 21.89], [2.7, 1.57, 21.89], [-0.89, 4.66, 21.26], [1.8, 6.2, 21.26], [-0.9, 7.75, 21.26], [-2.71, 7.75, 21.89], [0.01, 9.29, 21.89], [0.01, 6.22, 21.89], [4.48, 4.66, 21.26], [7.17, 6.2, 21.26], [4.47, 7.75, 21.26], [2.67, 7.75, 21.89], [5.39, 9.29, 21.89], [5.39, 6.22, 21.89], [0.9, 3.1, 24.29], [2.24, 0.77, 24.29], [4.92, 0.77, 24.29], [3.58, 3.1, 24.24], [-1.79, 7.76, 24.29], [-0.45, 5.42, 24.29], [2.24, 5.43, 24.29], [0.9, 7.75, 24.24], [3.59, 7.76, 24.29], [4.93, 5.42, 24.29], [7.61, 5.43, 24.29], [6.27, 7.75, 24.24], [0.02, 3.1, 13.85], [-0.01, 0.01, 13.8], [2.67, 1.53, 13.92], [-0.89, 4.65, 14.37], [4.47, 1.55, 14.42], [1.8, 3.1, 14.42], [-0.9, 4.65, 16.28], [4.48, 1.55, 16.32], [1.79, 3.1, 16.32], [-0.0, 3.1, 16.88], [2.68, 4.66, 16.87], [2.68, 1.54, 16.87], [-0.0, 3.1, 18.78], [2.69, 4.65, 18.78], [2.69, 1.54, 18.78], [-0.89, 4.65, 19.36], [4.48, 1.54, 19.36], [1.79, 3.1, 19.36], [-2.67, 7.75, 13.92], [-2.7, 4.67, 13.85], [-0.01, 6.19, 13.8], [-3.59, 9.29, 14.42], [1.78, 6.22, 14.36], [-0.88, 7.75, 14.36], [-3.58, 9.3, 16.32], [1.78, 6.21, 16.28], [-0.88, 7.75, 16.28], [-2.68, 7.75, 16.87], [0.0, 9.3, 16.87], [0.0, 6.2, 16.87], [-2.68, 7.75, 18.78], [0.0, 9.3, 18.77], [0.0, 6.2, 18.77], [-3.58, 9.31, 19.36], [1.79, 6.2, 19.36], [-0.9, 7.75, 19.36], [2.7, 7.75, 13.8], [2.68, 4.67, 13.92], [5.36, 6.18, 13.85], [1.78, 9.28, 14.36], [7.16, 6.2, 14.37], [4.47, 7.75, 14.37], [1.78, 9.29, 16.28], [7.16, 6.2, 16.28], [4.48, 7.75, 16.28], [2.69, 7.75, 16.87], [5.38, 9.3, 16.88], [5.38, 6.2, 16.88], [2.69, 7.75, 18.77], [5.38, 9.3, 18.78], [5.38, 6.2, 18.78], [1.79, 9.31, 19.36], [7.17, 6.2, 19.36], [4.48, 7.75, 19.36], [2.25, 2.31, 0.84], [0.9, 4.65, 0.86], [-1.81, 4.65, 0.84], [-0.44, 2.34, 0.84], [3.59, 1.55, 3.03], [2.24, 3.87, 3.03], [-0.45, 3.88, 3.03], [0.89, 1.55, 3.02], [-0.45, 0.77, 5.22], [3.58, 3.1, 5.22], [0.9, 3.1, 5.23], [2.23, 0.76, 5.22], [-1.8, 4.65, 7.42], [-0.45, 2.32, 7.42], [2.24, 2.31, 7.4], [0.87, 4.66, 7.39], [-0.47, 3.93, 9.61], [0.9, 1.52, 9.66], [3.62, 1.52, 9.56], [2.19, 3.85, 9.56], [0.69, 3.11, 11.83], [2.43, 1.18, 11.86], [-0.29, 0.53, 11.79], [-0.44, 6.96, 0.84], [-1.79, 9.3, 0.86], [-4.5, 9.3, 0.84], [-3.13, 7.0, 0.84], [0.9, 6.2, 3.03], [-0.45, 8.52, 3.03], [-3.14, 8.53, 3.03], [-1.79, 6.2, 3.02], [-3.14, 5.42, 5.23], [0.89, 7.75, 5.24], [-1.78, 7.75, 5.22], [-0.46, 5.43, 5.22], [-4.49, 9.31, 7.4], [-3.13, 6.98, 7.4], [-0.45, 6.98, 7.44], [-1.77, 9.32, 7.39], [-3.14, 8.58, 9.56], [-1.77, 6.22, 9.66], [0.92, 6.21, 9.64], [-0.46, 8.5, 9.63], [-2.25, 7.71, 11.86], [-0.32, 5.68, 11.79], [-3.05, 5.24, 11.83], [4.94, 6.96, 0.84], [3.58, 9.3, 0.86], [0.88, 9.3, 0.84], [2.25, 6.99, 0.84], [6.28, 6.2, 3.03], [4.92, 8.52, 3.03], [2.24, 8.53, 3.03], [3.58, 6.2, 3.03], [2.24, 5.43, 5.22], [6.27, 7.75, 5.22], [3.58, 7.75, 5.22], [4.93, 5.42, 5.23], [0.9, 9.3, 7.44], [2.23, 6.97, 7.44], [4.92, 6.97, 7.42], [3.58, 9.28, 7.39], [2.21, 8.54, 9.64], [3.55, 6.21, 9.66], [6.33, 6.19, 9.61], [4.88, 8.48, 9.61], [3.3, 7.73, 11.79], [5.04, 5.59, 11.83], [2.5, 5.05, 11.86], [6.26, 7.75, 11.7], [3.58, 3.1, 11.32]], "top_of_the_easiest_route_A": [[1.8, 0.0, 21.26], [4.48, 1.54, 21.26], [1.78, 3.1, 21.26], [-0.02, 3.1, 21.89], [2.7, 4.63, 21.89], [2.7, 1.57, 21.89], [-0.89, 4.66, 21.26], [1.8, 6.2, 21.26], [-0.9, 7.75, 21.26], [-2.71, 7.75, 21.89], [0.01, 9.29, 21.89], [0.01, 6.22, 21.89], [4.48, 4.66, 21.26], [7.17, 6.2, 21.26], [4.47, 7.75, 21.26], [2.67, 7.75, 21.89], [5.39, 9.29, 21.89], [5.39, 6.22, 21.89], [0.9, 3.1, 24.29], [2.24, 0.77, 24.29], [4.92, 0.77, 24.29], [3.58, 3.1, 24.24], [-1.79, 7.76, 24.29], [-0.45, 5.42, 24.29], [2.24, 5.43, 24.29], [0.9, 7.75, 24.24], [3.59, 7.76, 24.29], [4.93, 5.42, 24.29], [7.61, 5.43, 24.29], [6.27, 7.75, 24.24], [-0.02, 3.18, 13.76], [-0.0, 0.09, 13.86], [2.67, 1.6, 13.85], [-0.85, 4.79, 14.27], [4.47, 1.6, 14.37], [1.77, 3.15, 14.38], [-0.88, 4.72, 16.22], [4.48, 1.6, 16.28], [1.78, 3.14, 16.28], [-0.01, 3.16, 16.85], [2.69, 4.69, 16.87], [2.69, 1.58, 16.86], [-0.0, 3.13, 18.76], [2.69, 4.67, 18.77], [2.69, 1.57, 18.77], [-0.89, 4.68, 19.36], [4.48, 1.57, 19.36], [1.79, 3.12, 19.36], [-2.66, 7.8, 13.84], [-2.67, 4.74, 13.79], [0.07, 6.35, 13.79], [-3.6, 9.34, 14.37], [1.83, 6.28, 14.4], [-0.87, 7.84, 14.4], [-3.59, 9.34, 16.28], [1.81, 6.25, 16.3], [-0.89, 7.81, 16.3], [-2.68, 7.79, 16.87], [0.0, 9.36, 16.87], [0.01, 6.25, 16.86], [-2.69, 7.78, 18.77], [0.0, 9.33, 18.77], [0.0, 6.23, 18.77], [-3.58, 9.33, 19.36], [1.8, 6.22, 19.36], [-0.9, 7.78, 19.36], [2.75, 7.81, 13.86], [2.65, 4.7, 13.85], [5.36, 6.23, 13.81], [1.8, 9.34, 14.38], [7.15, 6.27, 14.37], [4.53, 7.82, 14.36], [1.79, 9.34, 16.29], [7.16, 6.26, 16.28], [4.51, 7.8, 16.28], [2.71, 7.8, 16.87], [5.4, 9.36, 16.85], [5.38, 6.24, 16.86], [2.7, 7.78, 18.77], [5.39, 9.33, 18.76], [5.38, 6.22, 18.77], [1.8, 9.33, 19.36], [7.17, 6.23, 19.36], [4.49, 7.78, 19.36], [2.25, 2.29, 0.85], [0.89, 4.63, 0.86], [-1.82, 4.63, 0.85], [-0.44, 2.32, 0.85], [3.58, 1.51, 3.04], [2.23, 3.83, 3.04], [-0.46, 3.84, 3.04], [0.89, 1.51, 3.03], [-0.46, 0.72, 5.24], [3.58, 3.04, 5.24], [0.89, 3.04, 5.23], [2.23, 0.71, 5.23], [-1.81, 4.58, 7.43], [-0.46, 2.25, 7.42], [2.22, 2.25, 7.41], [0.89, 4.58, 7.43], [-0.42, 3.82, 9.61], [0.88, 1.46, 9.61], [3.62, 1.45, 9.62], [2.25, 3.77, 9.56], [2.22, 1.01, 11.83], [-0.35, 0.53, 11.82], [3.65, 3.06, 11.68], [-0.44, 6.94, 0.85], [-1.8, 9.28, 0.86], [-4.5, 9.28, 0.85], [-3.13, 6.98, 0.85], [0.89, 6.16, 3.04], [-0.46, 8.48, 3.04], [-3.14, 8.5, 3.04], [-1.8, 6.16, 3.03], [-3.15, 5.37, 5.25], [0.88, 7.7, 5.24], [-1.8, 7.7, 5.23], [-0.46, 5.37, 5.24], [-4.48, 9.24, 7.42], [-3.14, 6.91, 7.44], [-0.47, 6.9, 7.44], [-1.8, 9.24, 7.43], [-3.13, 8.5, 9.61], [-1.8, 6.1, 9.66], [0.88, 6.09, 9.64], [-0.46, 8.39, 9.64], [-1.93, 7.71, 11.83], [-3.1, 5.21, 11.79], [0.57, 7.23, 11.86], [4.94, 6.94, 0.85], [3.58, 9.28, 0.86], [0.87, 9.28, 0.85], [2.24, 6.97, 0.85], [6.27, 6.17, 3.04], [4.92, 8.48, 3.04], [2.23, 8.49, 3.04], [3.58, 6.16, 3.04], [2.23, 5.38, 5.23], [6.25, 7.7, 5.24], [3.57, 7.7, 5.25], [4.91, 5.37, 5.24], [0.89, 9.23, 7.44], [2.22, 6.9, 7.45], [4.91, 6.92, 7.45], [3.57, 9.23, 7.47], [2.18, 8.46, 9.68], [3.55, 6.14, 9.66], [6.3, 6.11, 9.63], [4.92, 8.41, 9.68], [3.26, 7.65, 11.84], [4.94, 5.5, 11.82], [2.07, 5.03, 11.82], [6.46, 7.67, 11.76], [0.68, 3.04, 11.68]]}, "run_times": ["search for forms and paths on the learned potential PET-MAD, 25 runs (107 to 156 atoms): 2 to 2,979 s each on 8 vCPUs (AMD EPYC, Intel Xeon).", "search for forms and paths on the learned potential PET-MAD, 2 runs (155 to 157 atoms): 2,578 to 4,453 s each on 16 vCPUs (AMD EPYC, Intel Xeon).", "force constants on the learned potential PET-MAD, from which DFT's optimiser starts, 13 runs (155 to 156 atoms): 45 to 105 s each on 8 vCPUs (AMD EPYC, Intel Xeon).", "r²SCAN relaxations of forms, paths and saddles in the DFT code, 20 runs (155 to 156 atoms): 11 to 89 s each on one H100.", "r²SCAN single point, with a search for lower electronic states, in the DFT code, 13 runs (107 to 156 atoms): 36 to 77 s each on one H100.", "PBEsol stresses of the perfect crystal, for its lattice, in the DFT code (1 atoms): 6 s on 16 vCPUs (AMD EPYC).", "PBEsol single point, with a search for lower electronic states, in the DFT code, 9 runs (107 to 156 atoms): 21 to 38 s each on one H100.", "RPBE stresses of the perfect crystal, for its lattice, in the DFT code (1 atoms): 5 s on 16 vCPUs (AMD EPYC).", "RPBE single point, with a search for lower electronic states, in the DFT code, 9 runs (107 to 156 atoms): 23 to 39 s each on one H100.", "r²SCAN relaxations of forms, paths and saddles in the DFT code, 12 runs (107 to 155 atoms): 195 to 2,168 s each on 8 vCPUs (AMD EPYC, AMD EPYC 9755, Intel Xeon).", "r²SCAN single point, with a search for lower electronic states, in the DFT code (156 atoms): 51 s on one H200.", "PBEsol single point, with a search for lower electronic states, in the DFT code, 2 runs (108 to 156 atoms): 21 to 25 s each on one H200.", "RPBE single point, with a search for lower electronic states, in the DFT code, 2 runs (108 to 156 atoms): 22 to 27 s each on one H200."]}